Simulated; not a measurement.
{"formula": "CaPdN", "space_group": "P4_2/mmc", "property": "band gap", "method": {"name": "HSE06, without phonons or spin–orbit coupling", "program": "dft", "known_error": "In our tests HSE06 closed several narrow gaps, of up to 0.3 eV, and an optical one of 0.75 eV. A zero can also be false where the real crystal has a lower symmetry."}, "notes": ["The calculation keeps the crystal's symmetry, so it could miss a gap that needs orbitals or charges to order, or atoms to pair."], "structure": {"cell": {"a": 3.814, "c": 6.862}, "sites": [["Ca", "2e", 0, 0, 0.25], ["Pd", "2b", 0.5, 0.5, 0], ["N", "2c", 0, 0.5, 0]], "relaxed_in": "r²SCAN", "starting_structure": "a calculated one from the Alexandria database"}, "values": {"band_gap_eV": 0.0}, "ground_state": {"method": "r²SCAN", "program": "dft", "energy_above_hull_meV_per_atom": 54, "band_gap_eV": 0.0, "magnetic_order": "none"}, "run_times": {"this_property": ["HSE06 single point with band energies (6 atoms, 144 k-points, bands at 3 k-points): 11 s on 16 vCPUs (AMD EPYC).", "HSE06 single point (6 atoms, 144 k-points): 11 s on 16 vCPUs (AMD EPYC).", "Together these used 5.9 vCPU-minutes."]}}